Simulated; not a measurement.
{"formula": "Sr3Fe2RhO9", "space_group": "P-3m1", "property": "magnetic ordering temperature, exchange couplings and magnons", "method": {"name": "r²SCAN+U (U = 2.5 eV on Fe) fit to collinear orders' energies, with a classical Monte Carlo", "program": "The DFT code and UppASD 6.0.2", "known_error": "On oxides and fluorides with a U it was mostly too low, and came within a quarter of the measured ordering temperature for 7 of 9 in our first test but only 1 of 11 in a second, where it gave 0.1 to 2 times the measured one, and it was far too high for a ferromagnetic iodide."}, "notes": ["The magnons are from linear spin-wave theory without anisotropy.", "The Curie–Weiss temperature is much rougher than an ordering temperature, and can have the wrong sign where couplings compete.", "A coupling's neighbours are the number of such pairs that an atom of its first site has, on average.", "With a U the couplings and magnons may still be too strong. Classical spins order too low, which can hide that in the temperature.", "The remaining notes are on the crystal's structure and ground state.", "r²SCAN+U can choose the wrong magnetic order, or give one to a crystal that really has none."], "caution": "Some of these results are doubtful; see the notes after them.", "structure": {"cell": {"a": 5.558, "c": 6.814}, "sites": [["Sr", "1a", 0, 0, 0], ["Sr", "2d", "1/3", "2/3", 0.3305], ["Fe", "2d", "1/3", "2/3", 0.8491], ["Rh", "1b", 0, 0, 0.5], ["O", "3e", 0.5, 0, 0], ["O", "6i", 0.1639, 0.8361, 0.6618]], "relaxed_in": "r²SCAN+U (U = 2.5 eV on Fe)", "starting_structure": "a calculated one from the Alexandria database"}, "values": {"neel_temperature_K": 289, "mean_field_temperature_K": 646, "curie_weiss_temperature_K": -327, "model_keeps_the_order": true, "magnon_bandwidth_meV": 112, "fastest_magnon_speed_km_per_s": 18, "slowest_magnon_speed_km_per_s": 1.9, "mean_spins_with_what_they_induce_μB": {"Fe": 4.4, "Rh": 2.8}, "chief_couplings": [{"pair": "Fe–Fe", "distance_Å": 3.81, "neighbours": 3, "spins": "opposed", "J_meV": -47.1}, {"pair": "Fe–Fe", "distance_Å": 5.74, "neighbours": 3, "spins": "parallel", "J_meV": -8.5}, {"pair": "Fe–Rh", "distance_Å": 3.99, "neighbours": 3, "spins": "parallel", "J_meV": 17.3}]}, "ground_state": {"method": "r²SCAN+U", "program": "dft", "energy_above_hull_meV_per_atom": 13, "magnetic_order": "antiferromagnetic"}, "notes_on_the_results": {"notes": ["The couplings are from the energies of collinear orders, with the relaxed crystal held. 18 runs were made, in cells of up to 30 atoms, of which 3 are left out, for moments that changed their sizes or directions. The k-meshes have 48 to 135 points.", "They are fitted to E = −Σ J e·e over pairs of unit vectors, so a positive J favours parallel spins. There are 7 couplings, out to 6.7 Å, which take in those of longer bonds. Of the couplings, 4 are too small to tell from none, and taken as none. The fit misses the energies by 5.8 meV per spin, where those energies span 110 meV per spin. So large a misfit could hide weak couplings that matter, so the results are rough.", "All of one atom's couplings add up to: Fe +168, Rh +104 meV. In such a sum each counts as positive where it favours this order. In the model, parallel spins lie 94 meV per spin above this order, with the structure held.", "In the model this order is stable against every small turn, so no spiral, canting or other order lies lower.", "In one direction its order has next to no stiffness, since its layers or chains are hardly coupled or since couplings cancel, and a lone layer or chain of such spins never quite orders. So the Monte Carlo's figure is only an estimate: the temperature at which the order spreads across the finite sample that was simulated, or across one of its layers. Whether and where the real crystal orders would depend on its anisotropy and on quantum fluctuations, which are left out.", "With the same couplings, quantum spins that all had one S would have mean-field and Curie–Weiss temperatures (S + 1)/S times as large as these classical ones. But the model's moments differ in size, and if the real spins do too, no such factor holds.", "Once relaxed, the crystal with parallel spins lies only 3.9 meV per spin above this order, which is far less than in the model. So that state has another structure or other moments, which the model leaves out.", "The remaining notes are on the crystal's structure and ground state.", "Against the structure on which the magnetic orders were first compared, the lowest one's relaxation shifts atoms by up to 0.07 Å.", "The crystal has moments on Rh, which has no U, and in our tests on such compounds so narrow a gap in r²SCAN+U was typically a seventh of HSE06's.", "The ground state leaves out spin–orbit coupling, which is strong on Rh, and can change or remove the moments, and with them the order and any gap."]}, "run_times": {"this_property": ["r²SCAN+U single point, 15 runs (30 atoms, spin-polarised): from 11 s (81 k-points) to 26 s (48 k-points) on 16 vCPUs (AMD EPYC), summing to 4.1 min.", "r²SCAN+U single point, 3 runs (15 atoms, 135 k-points, spin-polarised): 16 to 22 s each on 4 vCPUs (AMD EPYC), summing to 55 s.", "UppASD, classical Heisenberg Monte Carlo temperature scan with the model's ground state and spin waves (6 spins and 24 couplings per cell, supercells of some thousands of spins): 40 s on 16 vCPUs (AMD EPYC).", "Together these used 80 vCPU-minutes."]}}